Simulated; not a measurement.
{"formula": "BaSn2O2(OH)2", "space_group": "P2_1/m", "property": "spontaneous polarisation and its reversal", "method": {"name": "the symmetry of the structure as r²SCAN+rVV10 relaxed it, within 0.03 Å", "program": "dft", "known_error": "A shallow polar well can be lost in this method, as that of SbSI, a real ferroelectric, was in our tests."}, "notes": ["The values leave out spin–orbit coupling.", "The remaining notes are on the crystal's structure and ground state.", "The gap in r²SCAN+rVV10 is typically 20 to 30% too narrow, by our tests."], "values": {"spontaneous_polarisation_μC_per_cm2": 0}, "structure": {"cell": {"a": 7.181, "b": 5.731, "c": 7.514, "beta": 108.46}, "sites": [["Ba", "2e", 0.191, 0.25, 0.4351], ["Sn", "2e", 0.0873, 0.25, 0.8927], ["Sn", "2e", 0.6475, 0.25, 0.1425], ["O", "2e", 0.5289, 0.25, 0.3593], ["O", "2e", 0.7942, 0.25, 0.7081], ["O", "4f", 0.1466, 0.5013, 0.7247], ["H", "2e", 0.6348, 0.25, 0.4805], ["H", "2e", 0.7042, 0.25, 0.7808]], "relaxed_in": "r²SCAN+rVV10", "starting_structure": "a measured one from the Crystallography Open Database"}, "ground_state": {"method": "r²SCAN+rVV10", "program": "dft", "energy_above_hull_meV_per_atom": 30, "magnetic_order": "none"}, "notes_on_the_results": {"notes": ["The polar starting structure relaxes into one that isn't polar, and so has nothing to reverse.", "The remaining notes are on the crystal's structure and ground state.", "The crystal's relaxation began in space group P2_1 with 18 atoms in the primitive cell, and ended within 0.03 Å of the higher symmetry of space group P2_1/m."]}}